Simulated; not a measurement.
{"material": "Cd on AlSb(110)", "family": "semiconductors under one contact", "design": {"semiconductor": "AlSb", "face": "(110)", "contact": "Cd"}, "name": "Cd on AlSb(110)", "semiconductor": "AlSb", "semiconductor_face": "(110)", "contact": "Cd", "contact_structure": "hcp", "contact_space_group": "P6_3/mmc", "spin": "none, so any magnetic order is left out", "terminating_element": null, "segregated_element": null, "method": "Periodic cells of alternating semiconductor and contact, each with two interfaces and its own orientation of the contact, which takes the strain. The learned potential PET-MAD chose each cell's endings and arrangement. Our DFT code then relaxed all but the semiconductor's middle in r²SCAN (PAW, 480 eV). A barrier joins r²SCAN's Fermi level to the bulk's HSE06 band edges through the electrostatic potential in that middle, with spin–orbit coupling in the valence edge. It and the interface energy are means of the cell's two interfaces. The interface energy is against the bulk semiconductor and the strained contact, whose strain energy is the learned potential's, at the chemical potentials given, which are in the middle of any range that is left free, and against the pure element for any added atoms. That with no reservoir has each cell at the potentials that favour it least, of those that the two crystals allow. A relaxation has settled once its forces are under 0.12 eV/Å and the next step promises under 0.03 eV, or once they are under 0.35 eV/Å and two steps have gained under 0.03 eV.", "check_against_measurements": {"summary": "The calculated electron barriers were compared with 84 published values, for cleanly laid metals and a few silicides on 16 semiconductors, and their difference between two semiconductors under one contact was 0.42 eV off (root mean square), or 0.38 eV without two partly finished cases. Diamond, SiC, GaN and ZnO were then set aside, as their barriers had been 0.6 to 1.2 eV off in separate checks of changing the contact, and on the other eleven it was 0.30 eV off, against 0.58 eV for predicting none, with barriers that were 0.16 eV too low on average, and nearly 0.4 eV on ZnS, ZnTe and CdTe. The difference between two contacts on one III–V crystal was worse than predicting none, and so was that between two nitrides or other such compounds on Si or Ge. On Ge, counting a later comparison, six of the seven contacts that were calculated under 0.35 eV measure 0.49 to 0.60. The ordered alloys, InAs, GaSb, AlSb, AlP, BP, BAs, BeTe, CdSe, the polar faces of CdS, compound contacts on any of these but Si and Ge, hole barriers, interface energies and the effect of changing the face are unchecked.", "properties": {"electron barrier": {"bar": "missed, with an error in a change of 0.42 eV, against a bar of 0.40 and 1.50 for predicting no change, once two partly finished cases are counted", "least_change_taken_as_resolved": "0.45 eV"}}, "failed": {"a barrier's change between two contacts on one III–V crystal": "an error in a change of 0.22 eV, against a bar of 0.40 and 0.17 for predicting no change", "a barrier's change between two nitrides or other such compounds on Si or Ge": "an error in a change of 0.36 eV, against a bar of 0.40 and 0.26 for predicting no change"}}, "notes": ["every interface is clean and at 0 K; the search lets the outer 3 to 4 Å of each crystal mix, which for a reactive metal can take up most or all of the contact, as that may be only 11 Å thick", "the search is short and can miss the lowest arrangement, and the barriers have no image lowering or band bending", "the k-mesh is shifted to leave out the zone's centre, so states at a band's very edge aren't sampled; a negative barrier means that the Fermi level lies in the band, and its size is rough", "VASP supplied the band edges' small steps from the k-mesh to the true extrema, and the spin–orbit shift"], "caution": "Some of these results are doubtful; see the notes after them.", "electron_barrier_eV": 1.19, "hole_barrier_eV": 0.38, "hse06_band_gap_eV": 1.57, "interface_energy_J_per_m2": 0.51, "interface_energy_with_no_reservoir_J_per_m2": 0.59, "values_are": "means over the cells", "cells_without_a_result": 0, "barrier_standard_error_eV": 0.07, "barrier_standard_error_is": "from the 0.14 eV by which such a contact's cells usually scatter", "chemical_potentials_against_the_elements_eV": {"Al": -0.27, "Sb": -0.27, "Cd": 0.0}, "cells": [{"contact_face": "(10-10)", "contact_strains_percent": [7.0, -1.8], "area_angstrom2": 54.0, "formula": "Al23Cd27Sb26", "electron_barrier_eV": 1.23, "hole_barrier_eV": 0.35, "interface_energy_J_per_m2": 0.47, "rough_electron_barriers_at_the_semiconductors_upper_and_lower_faces_from_the_field_in_its_middle_eV": [1.15, 1.3], "k_mesh": [4, 4, 1], "largest_force_eV_per_angstrom": 0.068, "relaxation_settled": true, "thickest_mixed_layer_angstrom": 0.0, "contact_atoms": 27, "contact_atoms_over_3.6_angstrom_from_the_semiconductors": 13, "structure_from_the_learned_potential": {"lattice_angstrom": [[0.0, 6.18, 0.0], [-8.74, 0.0, 0.0], [2.798, -3.089, 38.686]], "species": ["Cd", "Cd", "Cd", "Cd", "Cd", "Cd", "Cd", "Cd", "Sb", "Sb", "Sb", "Sb", "Al", "Al", "Al", "Al", "Sb", "Sb", "Sb", "Sb", "Al", "Al", "Al", "Al", "Sb", "Sb", "Al", "Al", "Sb", "Sb", "Al", "Al", "Sb", "Sb", "Al", "Al", "Sb", "Sb", "Al", "Al", "Sb", "Sb", "Al", "Al", "Sb", "Sb", "Sb", "Sb", "Al", "Al", "Al", "Al", "Sb", "Sb", "Sb", "Sb", "Al", "Cd", "Cd", "Cd", "Cd", "Cd", "Cd", "Cd", "Cd", "Cd", "Cd", "Cd", "Cd", "Cd", "Cd", "Cd", "Cd", "Cd", "Cd", "Cd"], "cartesian_positions_angstrom": [[-7.964, 3.215, -17.34], [-4.97, 3.281, -17.294], [-2.106, 2.383, -17.318], [-5.042, 0.643, -16.084], [-7.982, 0.602, -16.077], [-2.155, 6.044, -15.705], [-6.547, 2.942, -14.609], [-2.174, 2.917, -14.487], [-8.711, 4.793, -14.204], [-4.374, 4.798, -14.214], [-6.548, 1.596, -12.086], [-2.18, 1.529, -12.036], [-8.711, 0.04, -11.947], [-4.391, 0.039, -11.948], [-6.554, 3.082, -9.869], [-2.182, 3.09, -9.862], [-8.731, 4.625, -9.812], [-4.371, 4.624, -9.814], [-6.553, 1.551, -7.658], [-2.182, 1.553, -7.656], [0.0, 6.185, -7.643], [-4.37, 6.186, -7.643], [-2.185, 3.09, -5.463], [-6.555, 3.09, -5.463], [-4.37, 4.635, -5.463], [0.0, 4.635, -5.463], [0.0, 0.0, -3.278], [-4.37, 0.0, -3.278], [-2.185, 1.545, -3.278], [-6.555, 1.545, -3.278], [-6.555, 3.09, -1.092], [-2.185, 3.09, -1.092], [0.0, 4.635, -1.092], [-4.37, 4.635, -1.092], [-4.37, 0.0, 1.092], [0.0, 0.0, 1.092], [-6.555, 1.545, 1.092], [-2.185, 1.545, 1.092], [-2.185, 3.09, 3.278], [-6.555, 3.09, 3.278], [-4.37, 4.635, 3.278], [0.0, 4.635, 3.278], [0.0, 0.0, 5.463], [-4.37, 0.0, 5.463], [-2.185, 1.545, 5.463], [-6.555, 1.545, 5.463], [-4.369, 4.615, 7.625], [-0.003, 4.614, 7.623], [-6.558, 3.083, 7.661], [-2.189, 3.058, 7.683], [-4.365, 0.01, 9.767], [-0.015, 0.01, 9.764], [-6.56, 1.554, 9.882], [-2.189, 1.542, 9.896], [-4.421, 4.692, 11.984], [-8.699, 4.688, 11.973], [-6.56, 3.035, 12.186], [-2.19, 2.885, 12.399], [-6.565, 0.144, 13.391], [-3.656, 0.566, 13.875], [-0.739, 0.548, 13.858], [-6.578, 2.642, 14.982], [-3.689, 3.256, 15.076], [-0.736, 3.214, 15.093], [-2.196, 5.713, 16.257], [-5.16, 5.726, 16.192], [-7.986, 5.639, 16.171], [-2.224, 2.491, 17.656], [-5.144, 2.583, 17.609], [-8.046, 2.424, 17.602], [-3.674, 5.56, 18.804], [-6.586, 5.568, 18.791], [-0.754, 5.678, 18.805], [-3.697, 2.631, 20.215], [-6.629, 2.528, 20.222], [-0.738, 2.602, 20.226]]}, "structure_relaxed_in_r2scan": {"lattice_angstrom": [[0.0, 6.18, 0.0], [-8.74, 0.0, 0.0], [2.714, -3.184, 38.723]], "species": ["Cd", "Cd", "Cd", "Cd", "Cd", "Cd", "Cd", "Cd", "Sb", "Sb", "Sb", "Sb", "Al", "Al", "Al", "Al", "Sb", "Sb", "Sb", "Sb", "Al", "Al", "Al", "Al", "Sb", "Sb", "Al", "Al", "Sb", "Sb", "Al", "Al", "Sb", "Sb", "Al", "Al", "Sb", "Sb", "Al", "Al", "Sb", "Sb", "Al", "Al", "Sb", "Sb", "Sb", "Sb", "Al", "Al", "Al", "Al", "Sb", "Sb", "Sb", "Sb", "Al", "Cd", "Cd", "Cd", "Cd", "Cd", "Cd", "Cd", "Cd", "Cd", "Cd", "Cd", "Cd", "Cd", "Cd", "Cd", "Cd", "Cd", "Cd", "Cd"], "cartesian_positions_angstrom": [[-7.939, 3.289, -17.366], [-4.926, 3.322, -17.349], [-2.071, 2.41, -17.286], [-5.038, 0.644, -16.107], [-7.963, 0.641, -16.056], [-2.162, 5.917, -15.794], [-6.58, 2.913, -14.598], [-2.204, 2.913, -14.432], [-8.712, 4.798, -14.209], [-4.43, 4.788, -14.231], [-6.556, 1.596, -12.05], [-2.19, 1.508, -12.013], [-8.709, 0.027, -11.938], [-4.406, 0.023, -11.947], [-6.558, 3.091, -9.842], [-2.191, 3.088, -9.854], [-8.741, 4.62, -9.804], [-4.378, 4.622, -9.809], [-6.557, 1.542, -7.651], [-2.187, 1.55, -7.653], [-0.004, 6.185, -7.64], [-4.369, 6.185, -7.641], [-2.185, 3.09, -5.463], [-6.555, 3.09, -5.463], [-4.37, 4.635, -5.463], [0.0, 4.635, -5.463], [0.0, 0.0, -3.278], [-4.37, 0.0, -3.278], [-2.185, 1.545, -3.278], [-6.555, 1.545, -3.278], [-6.555, 3.09, -1.092], [-2.185, 3.09, -1.092], [0.0, 4.635, -1.092], [-4.37, 4.635, -1.092], [-4.37, 0.0, 1.092], [0.0, 0.0, 1.092], [-6.555, 1.545, 1.092], [-2.185, 1.545, 1.092], [-2.185, 3.09, 3.278], [-6.555, 3.09, 3.278], [-4.37, 4.635, 3.278], [0.0, 4.635, 3.278], [0.0, 0.0, 5.463], [-4.37, 0.0, 5.463], [-2.185, 1.545, 5.463], [-6.555, 1.545, 5.463], [-4.368, 4.619, 7.622], [0.004, 4.611, 7.611], [-6.55, 3.086, 7.657], [-2.185, 3.073, 7.668], [-4.352, 0.003, 9.768], [-0.009, 0.0, 9.749], [-6.552, 1.557, 9.876], [-2.18, 1.547, 9.862], [-4.393, 4.668, 11.984], [-8.692, 4.7, 11.969], [-6.55, 3.052, 12.172], [-2.155, 2.846, 12.406], [-6.549, 0.134, 13.443], [-3.624, 0.514, 13.894], [-0.737, 0.556, 13.876], [-6.577, 2.704, 14.976], [-3.68, 3.223, 15.145], [-0.737, 3.236, 15.155], [-2.188, 5.671, 16.28], [-5.154, 5.839, 16.243], [-7.98, 5.684, 16.179], [-2.244, 2.441, 17.658], [-5.166, 2.658, 17.654], [-8.053, 2.382, 17.646], [-3.673, 5.482, 18.81], [-6.592, 5.537, 18.784], [-0.746, 5.789, 18.796], [-3.729, 2.532, 20.221], [-6.652, 2.571, 20.237], [-0.788, 2.709, 20.193]]}}, {"contact_face": "(10-10)", "contact_strains_percent": [-0.4, -5.1], "area_angstrom2": 81.0, "formula": "Al34Cd51Sb39", "electron_barrier_eV": 1.21, "hole_barrier_eV": 0.36, "interface_energy_J_per_m2": 0.47, "k_mesh": [4, 2, 1], "largest_force_eV_per_angstrom": 0.039, "relaxation_settled": true, "thickest_mixed_layer_angstrom": 0.6, "contact_atoms": 51, "contact_atoms_over_3.6_angstrom_from_the_semiconductors": 32, "structure_from_the_learned_potential": {"lattice_angstrom": [[0.0, 6.18, 0.0], [-13.11, 0.0, 0.0], [5.358, 2.203, 41.39]], "species": ["Cd", "Cd", "Cd", "Cd", "Cd", "Cd", "Cd", "Cd", "Cd", "Cd", "Cd", "Cd", "Cd", "Cd", "Sb", "Cd", "Sb", "Sb", "Cd", "Al", "Al", "Al", "Sb", "Sb", "Sb", "Al", "Sb", "Sb", "Sb", "Al", "Al", "Al", "Al", "Al", "Al", "Sb", "Sb", "Sb", "Al", "Al", "Al", "Sb", "Sb", "Sb", "Al", "Al", "Al", "Sb", "Sb", "Sb", "Al", "Al", "Al", "Sb", "Sb", "Sb", "Al", "Al", "Al", "Sb", "Sb", "Sb", "Al", "Al", "Al", "Sb", "Sb", "Sb", "Al", "Al", "Al", "Sb", "Sb", "Sb", "Al", "Al", "Sb", "Al", "Sb", "Sb", "Sb", "Al", "Sb", "Sb", "Al", "Al", "Cd", "Sb", "Cd", "Cd", "Sb", "Sb", "Cd", "Cd", "Cd", "Cd", "Cd", "Cd", "Cd", "Cd", "Cd", "Cd", "Cd", "Cd", "Cd", "Cd", "Cd", "Cd", "Cd", "Cd", "Cd", "Cd", "Cd", "Cd", "Cd", "Cd", "Cd", "Cd", "Cd", "Cd", "Cd", "Cd", "Cd", "Cd"], "cartesian_positions_angstrom": [[-4.379, 1.97, -19.046], [-6.932, 0.588, -18.958], [-1.699, 3.177, -19.162], [-12.235, 4.39, -19.085], [-9.6, -0.591, -18.949], [-10.727, 2.144, -17.037], [-7.998, 3.076, -16.98], [-2.688, 1.665, -16.773], [-5.634, 4.768, -17.104], [-2.15, 4.878, -16.612], [-0.051, 1.354, -15.776], [-5.48, 1.47, -16.207], [-11.076, -0.931, -16.44], [-8.281, 0.289, -16.293], [-0.029, 4.938, -14.354], [-2.217, 3.0, -14.276], [-4.421, 4.848, -14.406], [-8.69, 4.715, -14.15], [-10.99, 3.019, -14.267], [-6.512, 3.153, -14.266], [-4.38, 0.058, -12.083], [0.009, 6.187, -11.98], [-6.547, 1.611, -12.051], [-10.912, 1.498, -11.965], [-2.17, 1.521, -11.957], [-8.703, 0.034, -11.95], [-4.373, 4.66, -9.897], [-0.003, 4.598, -9.84], [-8.724, 4.631, -9.806], [-2.21, 3.092, -9.812], [-10.914, 3.083, -9.822], [-6.538, 3.103, -9.83], [-0.002, 6.17, -7.661], [-4.364, 6.168, -7.668], [-8.737, 6.193, -7.634], [-2.186, 1.541, -7.64], [-6.54, 1.546, -7.653], [-10.927, 1.542, -7.639], [-10.925, 3.09, -5.463], [-6.555, 3.09, -5.463], [-2.185, 3.09, -5.463], [-13.11, 4.635, -5.463], [-8.74, 4.635, -5.463], [-4.37, 4.635, -5.463], [-8.74, 0.0, -3.278], [-4.37, 0.0, -3.278], [-13.11, 0.0, -3.278], [-10.925, 1.545, -3.278], [-6.555, 1.545, -3.278], [-2.185, 1.545, -3.278], [-6.555, 3.09, -1.092], [-2.185, 3.09, -1.092], [-10.925, 3.09, -1.092], [-8.74, 4.635, -1.092], [-4.37, 4.635, -1.092], [0.0, 4.635, -1.092], [-4.37, 0.0, 1.092], [-13.11, 0.0, 1.092], [-8.74, 0.0, 1.092], [-6.555, 1.545, 1.092], [-2.185, 1.545, 1.092], [-10.925, 1.545, 1.092], [-2.185, 3.09, 3.278], [-10.925, 3.09, 3.278], [-6.555, 3.09, 3.278], [-4.37, 4.635, 3.278], [0.0, 4.635, 3.278], [-8.74, 4.635, 3.278], [-13.11, 0.0, 5.463], [-8.74, 0.0, 5.463], [-4.37, 0.0, 5.463], [-2.185, 1.545, 5.463], [-10.925, 1.545, 5.463], [-6.555, 1.545, 5.463], [-6.558, 3.114, 7.607], [-10.931, 3.095, 7.64], [-0.0, 4.64, 7.664], [-2.186, 3.091, 7.645], [-4.365, 4.64, 7.67], [-8.75, 4.638, 7.682], [-6.571, 1.523, 9.725], [-0.001, 0.055, 9.81], [-10.926, 1.589, 9.831], [-2.198, 1.552, 9.824], [-4.375, 0.026, 9.841], [-8.775, 0.042, 9.846], [-6.589, 3.309, 11.802], [-12.922, 4.911, 12.153], [-2.165, 3.12, 12.117], [-10.719, 3.131, 12.186], [-4.302, 4.992, 12.246], [-8.704, 5.281, 12.4], [-0.542, 0.971, 13.747], [-10.69, 0.727, 13.853], [-8.438, 2.712, 14.117], [-6.459, 0.382, 13.702], [-3.396, 0.905, 14.09], [-5.38, 3.003, 14.503], [-0.917, 3.762, 14.65], [-7.212, 4.455, 16.387], [-12.26, 1.463, 16.322], [-4.304, 4.861, 16.401], [-1.717, -0.016, 16.388], [-9.738, 2.934, 16.71], [-7.129, 1.211, 16.743], [-4.268, 1.724, 16.97], [-9.736, 5.972, 16.593], [-12.234, 4.488, 16.89], [-1.75, 3.09, 17.312], [-5.661, 4.272, 19.06], [-3.052, 5.608, 19.071], [-8.188, 2.929, 19.394], [-10.738, 1.617, 19.191], [-0.293, 0.356, 19.003], [-8.166, -0.188, 19.425], [-5.631, 1.19, 19.605], [-10.762, 4.746, 19.522], [-0.202, 3.383, 19.761], [-3.039, 2.49, 19.84], [-6.9, 3.527, 22.024], [-4.237, 4.759, 21.69], [-9.462, 2.26, 22.202], [-12.046, 1.019, 21.708], [-1.552, -0.321, 21.672]]}, "structure_relaxed_in_r2scan": {"lattice_angstrom": [[0.0, 6.18, 0.0], [-13.11, 0.0, 0.0], [5.453, 2.235, 41.349]], "species": ["Cd", "Cd", "Cd", "Cd", "Cd", "Cd", "Cd", "Cd", "Cd", "Cd", "Cd", "Cd", "Cd", "Cd", "Sb", "Cd", "Sb", "Sb", "Cd", "Al", "Al", "Al", "Sb", "Sb", "Sb", "Al", "Sb", "Sb", "Sb", "Al", "Al", "Al", "Al", "Al", "Al", "Sb", "Sb", "Sb", "Al", "Al", "Al", "Sb", "Sb", "Sb", "Al", "Al", "Al", "Sb", "Sb", "Sb", "Al", "Al", "Al", "Sb", "Sb", "Sb", "Al", "Al", "Al", "Sb", "Sb", "Sb", "Al", "Al", "Al", "Sb", "Sb", "Sb", "Al", "Al", "Al", "Sb", "Sb", "Sb", "Al", "Al", "Sb", "Al", "Sb", "Sb", "Sb", "Al", "Sb", "Sb", "Al", "Al", "Cd", "Sb", "Cd", "Cd", "Sb", "Sb", "Cd", "Cd", "Cd", "Cd", "Cd", "Cd", "Cd", "Cd", "Cd", "Cd", "Cd", "Cd", "Cd", "Cd", "Cd", "Cd", "Cd", "Cd", "Cd", "Cd", "Cd", "Cd", "Cd", "Cd", "Cd", "Cd", "Cd", "Cd", "Cd", "Cd", "Cd", "Cd"], "cartesian_positions_angstrom": [[-4.439, 1.929, -18.997], [-7.022, 0.609, -18.953], [-1.808, 3.242, -19.123], [-12.358, 4.526, -19.162], [-9.704, -0.534, -18.956], [-10.778, 1.964, -17.012], [-8.151, 3.06, -16.983], [-2.804, 1.65, -16.684], [-5.813, 4.763, -17.091], [-2.068, 4.891, -16.562], [-0.137, 1.297, -15.821], [-5.609, 1.469, -16.245], [-11.004, -1.02, -16.366], [-8.327, 0.268, -16.274], [0.03, 4.902, -14.339], [-2.164, 3.03, -14.256], [-4.379, 4.936, -14.474], [-8.601, 4.688, -14.101], [-10.905, 2.978, -14.276], [-6.408, 3.17, -14.249], [-4.341, 0.053, -12.079], [0.044, 6.184, -11.976], [-6.499, 1.617, -12.033], [-10.881, 1.494, -11.956], [-2.139, 1.522, -11.954], [-8.661, 0.042, -11.933], [-4.346, 4.657, -9.888], [0.018, 4.607, -9.827], [-8.701, 4.64, -9.791], [-2.179, 3.095, -9.813], [-10.891, 3.098, -9.826], [-6.516, 3.111, -9.818], [0.013, 6.18, -7.654], [-4.355, 6.173, -7.664], [-8.724, 6.196, -7.627], [-2.178, 1.541, -7.64], [-6.531, 1.547, -7.649], [-10.913, 1.549, -7.645], [-10.925, 3.09, -5.463], [-6.555, 3.09, -5.463], [-2.185, 3.09, -5.463], [-13.11, 4.635, -5.463], [-8.74, 4.635, -5.463], [-4.37, 4.635, -5.463], [-8.74, 0.0, -3.278], [-4.37, 0.0, -3.278], [-13.11, 0.0, -3.278], [-10.925, 1.545, -3.278], [-6.555, 1.545, -3.278], [-2.185, 1.545, -3.278], [-6.555, 3.09, -1.092], [-2.185, 3.09, -1.092], [-10.925, 3.09, -1.092], [-8.74, 4.635, -1.092], [-4.37, 4.635, -1.092], [0.0, 4.635, -1.092], [-4.37, 0.0, 1.092], [-13.11, 0.0, 1.092], [-8.74, 0.0, 1.092], [-6.555, 1.545, 1.092], [-2.185, 1.545, 1.092], [-10.925, 1.545, 1.092], [-2.185, 3.09, 3.278], [-10.925, 3.09, 3.278], [-6.555, 3.09, 3.278], [-4.37, 4.635, 3.278], [0.0, 4.635, 3.278], [-8.74, 4.635, 3.278], [-13.11, 0.0, 5.463], [-8.74, 0.0, 5.463], [-4.37, 0.0, 5.463], [-2.185, 1.545, 5.463], [-10.925, 1.545, 5.463], [-6.555, 1.545, 5.463], [-6.564, 3.124, 7.601], [-10.944, 3.093, 7.647], [-0.008, 4.639, 7.648], [-2.192, 3.097, 7.642], [-4.376, 4.64, 7.66], [-8.758, 4.637, 7.669], [-6.59, 1.545, 9.732], [-0.033, 0.017, 9.82], [-10.966, 1.578, 9.834], [-2.217, 1.544, 9.805], [-4.392, 0.018, 9.845], [-8.804, 0.053, 9.827], [-6.564, 3.43, 11.767], [-13.046, 4.798, 12.134], [-2.245, 3.002, 12.167], [-10.784, 3.132, 12.195], [-4.275, 5.043, 12.29], [-8.771, 5.273, 12.359], [-0.419, 0.79, 13.817], [-10.596, 0.801, 13.892], [-8.429, 2.802, 14.084], [-6.486, 0.634, 13.166], [-3.312, 0.98, 14.157], [-5.426, 2.97, 14.511], [-0.926, 3.54, 14.689], [-7.174, 4.389, 16.483], [-12.2, 1.388, 16.331], [-4.275, 4.83, 16.346], [-1.663, -0.146, 16.39], [-9.71, 2.892, 16.704], [-7.083, 1.124, 16.834], [-4.212, 1.682, 16.997], [-9.7, 5.911, 16.626], [-12.211, 4.402, 17.006], [-1.748, 3.154, 17.429], [-5.644, 4.321, 19.084], [-3.046, 5.638, 19.066], [-8.145, 2.951, 19.32], [-10.652, 1.574, 19.22], [-0.273, 0.361, 18.968], [-8.143, -0.186, 19.479], [-5.604, 1.226, 19.599], [-10.732, 4.734, 19.562], [-0.122, 3.335, 19.77], [-3.037, 2.518, 19.882], [-6.954, 3.683, 21.977], [-4.276, 4.869, 21.658], [-9.476, 2.315, 22.143], [-12.056, 0.994, 21.657], [-1.56, -0.292, 21.619]]}}, {"contact_face": "(0001)", "contact_strains_percent": [1.6, -4.8], "area_angstrom2": 81.0, "formula": "Al38Cd64Sb41", "electron_barrier_eV": 1.2, "hole_barrier_eV": 0.38, "interface_energy_J_per_m2": 0.56, "k_mesh": [4, 4, 1], "largest_force_eV_per_angstrom": 0.045, "relaxation_settled": true, "thickest_mixed_layer_angstrom": 2.2, "contact_atoms": 64, "contact_atoms_over_3.6_angstrom_from_the_semiconductors": 48, "structure_from_the_learned_potential": {"lattice_angstrom": [[4.37, 6.18, 0.0], [-8.74, 6.18, 0.0], [-7.437, 0.344, 47.216]], "species": ["Cd", "Cd", "Cd", "Cd", "Cd", "Cd", "Cd", "Cd", "Cd", "Cd", "Cd", "Cd", "Cd", "Cd", "Cd", "Cd", "Cd", "Cd", "Cd", "Sb", "Cd", "Cd", "Cd", "Cd", "Al", "Al", "Sb", "Al", "Sb", "Sb", "Sb", "Sb", "Sb", "Al", "Al", "Al", "Al", "Sb", "Al", "Al", "Sb", "Sb", "Sb", "Al", "Sb", "Sb", "Al", "Al", "Al", "Al", "Al", "Sb", "Sb", "Sb", "Al", "Al", "Al", "Sb", "Sb", "Sb", "Al", "Al", "Al", "Sb", "Sb", "Sb", "Al", "Al", "Al", "Sb", "Sb", "Sb", "Al", "Al", "Al", "Sb", "Sb", "Sb", "Al", "Al", "Al", "Sb", "Sb", "Sb", "Al", "Sb", "Sb", "Sb", "Al", "Al", "Sb", "Al", "Al", "Al", "Sb", "Sb", "Al", "Sb", "Sb", "Sb", "Al", "Cd", "Cd", "Cd", "Sb", "Cd", "Cd", "Cd", "Cd", "Cd", "Cd", "Cd", "Cd", "Cd", "Cd", "Cd", "Cd", "Cd", "Cd", "Cd", "Cd", "Cd", "Cd", "Cd", "Cd", "Cd", "Cd", "Cd", "Cd", "Cd", "Cd", "Cd", "Cd", "Cd", "Cd", "Cd", "Cd", "Cd", "Cd", "Cd", "Cd", "Cd", "Cd"], "cartesian_positions_angstrom": [[-4.312, 8.339, -21.052], [-2.343, 6.213, -21.76], [-3.153, 3.276, -21.28], [2.503, 4.355, -21.199], [-3.445, 11.314, -21.006], [-5.024, 5.463, -20.968], [-0.309, 3.828, -21.004], [0.455, 6.679, -21.069], [-7.038, 7.844, -19.807], [-1.094, 1.092, -20.544], [-1.504, 8.825, -20.077], [-4.146, 6.932, -18.436], [-1.404, 5.907, -18.767], [-4.689, 9.89, -18.43], [-6.502, 5.19, -17.96], [1.76, 5.601, -18.45], [-3.729, 3.979, -18.213], [-0.012, 3.348, -17.87], [-1.914, 8.581, -17.078], [-2.275, 1.993, -16.638], [4.174, 6.068, -16.624], [-6.538, 7.96, -16.733], [-0.205, 6.392, -16.179], [-3.969, 7.236, -15.504], [-2.211, 9.329, -14.325], [-6.462, 9.203, -14.298], [-4.382, 10.886, -14.171], [-2.197, 3.149, -14.184], [0.053, 4.565, -14.129], [-4.361, 4.708, -14.232], [-2.174, 7.738, -12.103], [-6.532, 7.729, -12.038], [2.164, 7.721, -12.044], [-4.365, 12.398, -11.994], [-0.005, 6.163, -11.997], [-4.367, 6.156, -11.989], [-2.18, 9.266, -9.881], [-4.361, 10.822, -9.834], [-2.184, 3.081, -9.845], [2.188, 3.102, -9.854], [-4.361, 4.629, -9.808], [-0.005, 4.637, -9.81], [-2.186, 7.738, -7.669], [-4.366, 12.361, -7.646], [-6.554, 7.736, -7.658], [2.188, 7.724, -7.65], [-0.006, 6.188, -7.638], [-4.371, 6.189, -7.638], [-2.185, 9.27, -5.463], [-6.555, 9.27, -5.463], [-2.185, 3.09, -5.463], [-4.37, 4.635, -5.463], [-4.37, 10.816, -5.463], [0.0, 4.635, -5.463], [-4.37, 6.18, -3.278], [-4.37, 12.361, -3.278], [0.0, 6.18, -3.278], [-2.185, 7.725, -3.278], [-6.555, 7.725, -3.278], [2.185, 7.725, -3.278], [-2.185, 9.27, -1.092], [-6.555, 9.27, -1.092], [-2.185, 3.09, -1.092], [-4.37, 4.635, -1.092], [-4.37, 10.816, -1.092], [0.0, 4.635, -1.092], [-4.37, 6.18, 1.092], [-8.74, 6.18, 1.092], [0.0, 6.18, 1.092], [-2.185, 7.725, 1.092], [-6.555, 7.725, 1.092], [2.185, 7.725, 1.092], [-2.185, 9.27, 3.278], [-6.555, 9.27, 3.278], [-2.185, 3.09, 3.278], [-4.37, 4.635, 3.278], [-4.37, 10.816, 3.278], [0.0, 4.635, 3.278], [-4.37, 6.18, 5.463], [-8.74, 6.18, 5.463], [0.0, 6.18, 5.463], [-2.185, 7.725, 5.463], [-6.555, 7.725, 5.463], [2.185, 7.725, 5.463], [-2.206, 9.284, 7.641], [-4.367, 4.62, 7.636], [-4.38, 10.84, 7.673], [-0.002, 4.634, 7.655], [-2.186, 3.09, 7.643], [-6.547, 9.273, 7.647], [-2.202, 7.744, 9.833], [-4.373, 6.184, 9.794], [-8.72, 6.217, 9.862], [-0.04, 6.179, 9.837], [-6.538, 7.712, 9.803], [2.167, 7.712, 9.825], [-2.254, 9.386, 11.942], [-4.297, 11.037, 12.135], [-0.083, 4.674, 12.068], [-4.404, 4.712, 12.05], [-2.294, 3.022, 12.045], [-6.464, 9.306, 12.069], [0.455, 7.011, 13.7], [-5.081, 7.179, 13.765], [-2.317, 8.104, 14.315], [-7.908, 6.145, 14.508], [-2.105, 5.203, 14.294], [-1.47, 2.072, 14.496], [1.558, 2.798, 14.836], [-5.339, 4.504, 15.162], [3.054, 4.816, 16.478], [-3.617, 8.704, 16.925], [0.939, 7.207, 16.666], [-2.77, 3.892, 16.711], [-4.508, 6.015, 17.813], [0.111, 4.418, 16.755], [-7.318, 5.354, 17.409], [-0.493, 1.476, 17.16], [-1.668, 6.445, 17.946], [-0.916, 9.272, 18.049], [-6.369, 8.287, 17.731], [-4.403, 4.395, 20.758], [-0.733, 7.695, 20.805], [-1.542, 4.82, 20.891], [-6.422, 6.647, 20.439], [-2.865, 10.024, 20.395], [-3.574, 7.22, 20.523], [0.276, 2.768, 19.849], [-4.884, 12.269, 19.84], [-5.665, 9.516, 20.413], [-2.556, 2.392, 19.453], [1.042, 5.583, 19.455], [-3.537, 5.646, 23.399], [-4.292, 2.796, 23.483], [-0.683, 6.159, 23.622], [-5.642, 7.884, 23.491], [-6.412, 5.057, 23.342], [-2.781, 8.428, 23.517], [1.081, 3.967, 22.693], [-8.39, 7.283, 22.724], [-4.882, 10.699, 23.213], [-1.404, 3.19, 23.845], [1.891, 6.834, 22.272]]}, "structure_relaxed_in_r2scan": {"lattice_angstrom": [[4.37, 6.18, 0.0], [-8.74, 6.18, 0.0], [-7.642, 0.042, 47.289]], "species": ["Cd", "Cd", "Cd", "Cd", "Cd", "Cd", "Cd", "Cd", "Cd", "Cd", "Cd", "Cd", "Cd", "Cd", "Cd", "Cd", "Cd", "Cd", "Cd", "Sb", "Cd", "Cd", "Cd", "Cd", "Al", "Al", "Sb", "Al", "Sb", "Sb", "Sb", "Sb", "Sb", "Al", "Al", "Al", "Al", "Sb", "Al", "Al", "Sb", "Sb", "Sb", "Al", "Sb", "Sb", "Al", "Al", "Al", "Al", "Al", "Sb", "Sb", "Sb", "Al", "Al", "Al", "Sb", "Sb", "Sb", "Al", "Al", "Al", "Sb", "Sb", "Sb", "Al", "Al", "Al", "Sb", "Sb", "Sb", "Al", "Al", "Al", "Sb", "Sb", "Sb", "Al", "Al", "Al", "Sb", "Sb", "Sb", "Al", "Sb", "Sb", "Sb", "Al", "Al", "Sb", "Al", "Al", "Al", "Sb", "Sb", "Al", "Sb", "Sb", "Sb", "Al", "Cd", "Cd", "Cd", "Sb", "Cd", "Cd", "Cd", "Cd", "Cd", "Cd", "Cd", "Cd", "Cd", "Cd", "Cd", "Cd", "Cd", "Cd", "Cd", "Cd", "Cd", "Cd", "Cd", "Cd", "Cd", "Cd", "Cd", "Cd", "Cd", "Cd", "Cd", "Cd", "Cd", "Cd", "Cd", "Cd", "Cd", "Cd", "Cd", "Cd", "Cd", "Cd"], "cartesian_positions_angstrom": [[-4.358, 8.252, -21.206], [-2.291, 6.175, -21.784], [-3.058, 3.247, -21.253], [2.506, 4.327, -21.343], [-3.424, 11.259, -20.957], [-4.959, 5.354, -20.884], [-0.288, 3.866, -20.81], [0.549, 6.639, -21.129], [-6.998, 7.825, -19.684], [-1.009, 1.075, -20.495], [-1.524, 8.78, -20.163], [-4.135, 6.95, -18.472], [-1.367, 5.965, -18.804], [-4.754, 9.846, -18.46], [-6.52, 5.148, -17.995], [1.77, 5.606, -18.491], [-3.771, 3.982, -18.281], [0.076, 3.361, -17.671], [-1.913, 8.588, -17.095], [-2.354, 2.048, -16.646], [4.193, 6.14, -16.679], [-6.427, 7.892, -16.671], [-0.225, 6.345, -16.209], [-3.803, 7.013, -15.592], [-2.271, 9.355, -14.367], [-6.533, 9.219, -14.316], [-4.448, 10.913, -14.227], [-2.223, 3.143, -14.156], [0.006, 4.586, -14.087], [-4.398, 4.678, -14.139], [-2.217, 7.778, -12.102], [-6.567, 7.748, -12.048], [2.148, 7.728, -12.016], [-4.39, 12.396, -12.013], [-0.044, 6.205, -11.976], [-4.392, 6.192, -11.948], [-2.203, 9.284, -9.87], [-4.384, 10.832, -9.845], [-2.203, 3.097, -9.831], [2.166, 3.111, -9.86], [-4.382, 4.642, -9.792], [-0.027, 4.653, -9.811], [-2.198, 7.741, -7.668], [-4.376, 12.361, -7.648], [-6.568, 7.744, -7.665], [2.177, 7.726, -7.649], [-0.016, 6.191, -7.632], [-4.385, 6.195, -7.627], [-2.185, 9.27, -5.463], [-6.555, 9.27, -5.463], [-2.185, 3.09, -5.463], [-4.37, 4.635, -5.463], [-4.37, 10.816, -5.463], [0.0, 4.635, -5.463], [-4.37, 6.18, -3.278], [-4.37, 12.361, -3.278], [0.0, 6.18, -3.278], [-2.185, 7.725, -3.278], [-6.555, 7.725, -3.278], [2.185, 7.725, -3.278], [-2.185, 9.27, -1.092], [-6.555, 9.27, -1.092], [-2.185, 3.09, -1.092], [-4.37, 4.635, -1.092], [-4.37, 10.816, -1.092], [0.0, 4.635, -1.092], [-4.37, 6.18, 1.092], [-8.74, 6.18, 1.092], [0.0, 6.18, 1.092], [-2.185, 7.725, 1.092], [-6.555, 7.725, 1.092], [2.185, 7.725, 1.092], [-2.185, 9.27, 3.278], [-6.555, 9.27, 3.278], [-2.185, 3.09, 3.278], [-4.37, 4.635, 3.278], [-4.37, 10.816, 3.278], [0.0, 4.635, 3.278], [-4.37, 6.18, 5.463], [-8.74, 6.18, 5.463], [0.0, 6.18, 5.463], [-2.185, 7.725, 5.463], [-6.555, 7.725, 5.463], [2.185, 7.725, 5.463], [-2.196, 9.28, 7.64], [-4.362, 4.615, 7.615], [-4.371, 10.837, 7.662], [0.007, 4.646, 7.645], [-2.173, 3.101, 7.63], [-6.543, 9.287, 7.629], [-2.188, 7.748, 9.83], [-4.355, 6.183, 9.76], [-8.703, 6.229, 9.837], [-0.002, 6.204, 9.818], [-6.519, 7.71, 9.755], [2.195, 7.738, 9.81], [-2.252, 9.387, 11.945], [-4.282, 11.057, 12.122], [-0.005, 4.717, 12.053], [-4.397, 4.702, 11.99], [-2.212, 3.104, 12.004], [-6.413, 9.26, 12.046], [0.363, 6.949, 13.816], [-5.141, 7.11, 13.734], [-2.383, 8.058, 14.295], [-7.989, 6.169, 14.535], [-2.189, 5.146, 14.256], [-1.555, 2.099, 14.468], [1.539, 2.793, 14.782], [-5.422, 4.506, 15.221], [3.046, 4.763, 16.476], [-3.607, 8.692, 16.929], [0.966, 7.192, 16.678], [-2.786, 3.892, 16.76], [-4.501, 6.015, 17.959], [0.094, 4.402, 16.703], [-7.331, 5.362, 17.44], [-0.503, 1.455, 17.106], [-1.67, 6.478, 17.888], [-0.912, 9.283, 18.058], [-6.388, 8.244, 17.685], [-4.412, 4.41, 20.742], [-0.751, 7.672, 20.809], [-1.528, 4.84, 20.892], [-6.487, 6.69, 20.489], [-2.903, 10.038, 20.407], [-3.617, 7.236, 20.656], [0.278, 2.767, 19.846], [-4.923, 12.309, 19.902], [-5.702, 9.534, 20.423], [-2.549, 2.342, 19.627], [1.019, 5.576, 19.399], [-3.461, 5.636, 23.512], [-4.222, 2.806, 23.377], [-0.619, 6.185, 23.807], [-5.569, 7.833, 23.618], [-6.347, 5.052, 23.208], [-2.72, 8.438, 23.572], [1.113, 3.914, 22.834], [-8.37, 7.263, 22.974], [-4.812, 10.628, 23.206], [-1.401, 3.17, 23.987], [1.918, 6.727, 22.306]]}}, {"contact_face": "(0001)", "contact_strains_percent": [1.6, -4.8], "area_angstrom2": 81.0, "formula": "Al39Cd66Sb39", "electron_barrier_eV": 1.12, "hole_barrier_eV": 0.45, "interface_energy_J_per_m2": 0.51, "k_mesh": [4, 4, 1], "largest_force_eV_per_angstrom": 0.038, "relaxation_settled": true, "thickest_mixed_layer_angstrom": 0.0, "contact_atoms": 66, "contact_atoms_over_3.6_angstrom_from_the_semiconductors": 49, "structure_from_the_learned_potential": {"lattice_angstrom": [[4.37, 6.18, 0.0], [-8.74, 6.18, 0.0], [-3.485, 1.889, 46.775]], "species": ["Cd", "Cd", "Cd", "Cd", "Cd", "Cd", "Cd", "Cd", "Cd", "Cd", "Cd", "Cd", "Cd", "Cd", "Cd", "Cd", "Cd", "Cd", "Cd", "Cd", "Cd", "Cd", "Al", "Sb", "Al", "Al", "Sb", "Sb", "Sb", "Sb", "Al", "Sb", "Al", "Al", "Al", "Sb", "Al", "Al", "Sb", "Sb", "Sb", "Sb", "Al", "Al", "Sb", "Al", "Al", "Al", "Al", "Sb", "Sb", "Sb", "Al", "Al", "Al", "Sb", "Sb", "Sb", "Al", "Al", "Al", "Sb", "Sb", "Sb", "Al", "Al", "Al", "Sb", "Sb", "Sb", "Al", "Al", "Al", "Sb", "Sb", "Sb", "Al", "Al", "Al", "Sb", "Sb", "Sb", "Sb", "Sb", "Sb", "Al", "Al", "Al", "Al", "Al", "Al", "Sb", "Sb", "Sb", "Sb", "Sb", "Al", "Al", "Sb", "Al", "Cd", "Cd", "Cd", "Cd", "Cd", "Cd", "Cd", "Cd", "Cd", "Cd", "Cd", "Cd", "Cd", "Cd", "Cd", "Cd", "Cd", "Cd", "Cd", "Cd", "Cd", "Cd", "Cd", "Cd", "Cd", "Cd", "Cd", "Cd", "Cd", "Cd", "Cd", "Cd", "Cd", "Cd", "Cd", "Cd", "Cd", "Cd", "Cd", "Cd", "Cd", "Cd", "Cd", "Cd"], "cartesian_positions_angstrom": [[-3.501, 11.632, -20.65], [-5.807, 9.776, -20.238], [0.156, 4.841, -20.51], [-5.03, 4.218, -20.372], [-2.253, 3.061, -19.97], [-2.671, 5.963, -20.579], [-3.035, 8.758, -19.713], [0.568, 1.957, -19.512], [-5.344, 6.947, -19.391], [2.589, 6.401, -19.42], [-0.289, 7.492, -19.284], [-6.583, 4.782, -17.675], [1.446, 4.236, -17.583], [-3.782, 3.427, -17.315], [-1.474, 5.27, -17.634], [-4.535, 9.087, -17.09], [-0.936, 2.459, -16.864], [3.846, 5.785, -16.662], [-1.775, 7.987, -16.605], [-4.129, 6.242, -16.47], [-6.905, 7.473, -16.373], [1.014, 6.889, -16.0], [-2.22, 3.127, -14.328], [0.044, 4.714, -14.254], [-2.177, 9.283, -14.255], [-6.571, 9.209, -14.25], [-4.384, 4.695, -14.115], [-4.403, 10.778, -14.106], [-2.179, 1.572, -12.098], [-2.164, 7.742, -12.049], [0.007, 6.185, -12.016], [-6.568, 7.701, -12.026], [4.35, 6.184, -11.978], [-4.35, 6.219, -11.953], [-2.177, 3.098, -9.87], [0.007, 4.65, -9.831], [-2.176, 9.28, -9.85], [-6.566, 9.262, -9.843], [-4.378, 10.805, -9.817], [-4.357, 4.643, -9.807], [2.191, 7.737, -7.67], [-2.18, 7.733, -7.659], [0.004, 6.19, -7.642], [-4.375, 12.362, -7.64], [-6.559, 7.725, -7.651], [-4.368, 6.191, -7.632], [-2.185, 9.27, -5.463], [-6.555, 9.27, -5.463], [-2.185, 3.09, -5.463], [-4.37, 4.635, -5.463], [-4.37, 10.816, -5.463], [0.0, 4.635, -5.463], [-4.37, 6.18, -3.278], [-4.37, 12.361, -3.278], [0.0, 6.18, -3.278], [-2.185, 7.725, -3.278], [-6.555, 7.725, -3.278], [2.185, 7.725, -3.278], [-2.185, 9.27, -1.092], [-6.555, 9.27, -1.092], [-2.185, 3.09, -1.092], [-4.37, 4.635, -1.092], [-4.37, 10.816, -1.092], [0.0, 4.635, -1.092], [-4.37, 6.18, 1.092], [-8.74, 6.18, 1.092], [0.0, 6.18, 1.092], [-2.185, 7.725, 1.092], [-6.555, 7.725, 1.092], [2.185, 7.725, 1.092], [-2.185, 9.27, 3.278], [-6.555, 9.27, 3.278], [-2.185, 3.09, 3.278], [-4.37, 4.635, 3.278], [-4.37, 10.816, 3.278], [0.0, 4.635, 3.278], [-4.37, 6.18, 5.463], [-8.74, 6.18, 5.463], [0.0, 6.18, 5.463], [-2.185, 7.725, 5.463], [-6.555, 7.725, 5.463], [2.185, 7.725, 5.463], [-0.01, 4.615, 7.631], [-4.361, 10.807, 7.629], [-4.368, 4.635, 7.648], [-6.552, 9.264, 7.659], [-2.198, 3.075, 7.656], [-2.181, 9.26, 7.67], [0.016, 0.025, 9.774], [-0.027, 6.166, 9.797], [-4.37, 6.172, 9.831], [2.163, 7.683, 9.833], [-6.537, 7.731, 9.866], [-2.183, 7.735, 9.901], [-4.382, 10.873, 11.947], [-0.051, 4.588, 11.937], [-2.212, 3.012, 12.052], [2.185, 3.115, 12.057], [-4.338, 4.689, 12.065], [-2.232, 9.279, 12.138], [-3.336, 6.908, 13.792], [-8.464, 6.277, 14.284], [1.85, 7.47, 14.167], [-6.107, 8.042, 14.418], [-0.494, 5.782, 14.5], [-5.734, 5.286, 15.288], [-0.944, 8.62, 14.683], [-0.157, 2.915, 14.947], [-3.755, 9.676, 15.204], [-2.88, 4.237, 15.411], [2.214, 4.79, 15.481], [-4.606, 7.522, 17.111], [-0.96, 0.801, 17.217], [-1.755, 6.41, 17.27], [0.588, 8.194, 17.319], [1.383, 2.63, 17.546], [-6.973, 5.963, 18.105], [-2.252, 9.241, 17.824], [-4.181, 4.821, 18.374], [0.961, 5.446, 18.332], [-4.956, 10.433, 18.448], [-1.409, 3.628, 18.2], [2.365, 4.759, 21.332], [-2.382, 1.424, 20.248], [-0.814, 8.825, 20.431], [-3.524, 9.736, 21.417], [-0.032, 3.103, 20.834], [-2.794, 4.218, 21.364], [-5.556, 5.44, 21.165], [-8.355, 6.411, 20.734], [-0.437, 5.985, 20.95], [-3.152, 7.048, 20.206], [-5.965, 8.213, 20.228], [-5.075, 10.176, 24.372], [3.277, 6.872, 23.371], [0.452, 8.1, 23.206], [-2.217, 9.023, 24.443], [1.302, 2.387, 23.468], [-1.462, 3.406, 24.361], [-4.272, 4.646, 24.154], [-7.046, 5.689, 23.77], [0.88, 5.223, 23.951], [-1.88, 6.282, 23.552], [-4.602, 7.514, 23.195]]}, "structure_relaxed_in_r2scan": {"lattice_angstrom": [[4.37, 6.18, 0.0], [-8.74, 6.18, 0.0], [-3.418, 2.075, 46.898]], "species": ["Cd", "Cd", "Cd", "Cd", "Cd", "Cd", "Cd", "Cd", "Cd", "Cd", "Cd", "Cd", "Cd", "Cd", "Cd", "Cd", "Cd", "Cd", "Cd", "Cd", "Cd", "Cd", "Al", "Sb", "Al", "Al", "Sb", "Sb", "Sb", "Sb", "Al", "Sb", "Al", "Al", "Al", "Sb", "Al", "Al", "Sb", "Sb", "Sb", "Sb", "Al", "Al", "Sb", "Al", "Al", "Al", "Al", "Sb", "Sb", "Sb", "Al", "Al", "Al", "Sb", "Sb", "Sb", "Al", "Al", "Al", "Sb", "Sb", "Sb", "Al", "Al", "Al", "Sb", "Sb", "Sb", "Al", "Al", "Al", "Sb", "Sb", "Sb", "Al", "Al", "Al", "Sb", "Sb", "Sb", "Sb", "Sb", "Sb", "Al", "Al", "Al", "Al", "Al", "Al", "Sb", "Sb", "Sb", "Sb", "Sb", "Al", "Al", "Sb", "Al", "Cd", "Cd", "Cd", "Cd", "Cd", "Cd", "Cd", "Cd", "Cd", "Cd", "Cd", "Cd", "Cd", "Cd", "Cd", "Cd", "Cd", "Cd", "Cd", "Cd", "Cd", "Cd", "Cd", "Cd", "Cd", "Cd", "Cd", "Cd", "Cd", "Cd", "Cd", "Cd", "Cd", "Cd", "Cd", "Cd", "Cd", "Cd", "Cd", "Cd", "Cd", "Cd", "Cd", "Cd"], "cartesian_positions_angstrom": [[-3.469, 11.597, -20.643], [-5.815, 9.778, -20.298], [0.141, 4.807, -20.535], [-5.037, 4.191, -20.385], [-2.249, 3.055, -20.014], [-2.705, 5.961, -20.67], [-3.029, 8.744, -19.765], [0.57, 1.946, -19.54], [-5.341, 6.943, -19.369], [2.584, 6.394, -19.36], [-0.294, 7.489, -19.334], [-6.585, 4.776, -17.661], [1.43, 4.213, -17.596], [-3.82, 3.445, -17.32], [-1.486, 5.284, -17.645], [-4.544, 9.104, -17.174], [-0.959, 2.447, -16.853], [3.878, 5.786, -16.606], [-1.802, 8.006, -16.58], [-4.14, 6.256, -16.505], [-6.903, 7.525, -16.387], [0.98, 6.875, -16.093], [-2.197, 3.17, -14.306], [0.067, 4.748, -14.236], [-2.148, 9.299, -14.223], [-6.588, 9.191, -14.21], [-4.368, 4.732, -14.116], [-4.41, 10.732, -14.083], [-2.156, 1.593, -12.086], [-2.148, 7.76, -12.016], [0.03, 6.214, -11.992], [-6.577, 7.693, -11.989], [4.351, 6.168, -11.972], [-4.334, 6.238, -11.937], [-2.175, 3.11, -9.862], [0.014, 4.651, -9.826], [-2.175, 9.292, -9.83], [-6.564, 9.262, -9.825], [-4.382, 10.806, -9.8], [-4.359, 4.65, -9.8], [2.19, 7.74, -7.666], [-2.179, 7.736, -7.649], [0.005, 6.189, -7.64], [-4.375, 12.363, -7.635], [-6.557, 7.722, -7.64], [-4.362, 6.192, -7.629], [-2.185, 9.27, -5.463], [-6.555, 9.27, -5.463], [-2.185, 3.09, -5.463], [-4.37, 4.635, -5.463], [-4.37, 10.816, -5.463], [0.0, 4.635, -5.463], [-4.37, 6.18, -3.278], [-4.37, 12.361, -3.278], [0.0, 6.18, -3.278], [-2.185, 7.725, -3.278], [-6.555, 7.725, -3.278], [2.185, 7.725, -3.278], [-2.185, 9.27, -1.092], [-6.555, 9.27, -1.092], [-2.185, 3.09, -1.092], [-4.37, 4.635, -1.092], [-4.37, 10.816, -1.092], [0.0, 4.635, -1.092], [-4.37, 6.18, 1.092], [-8.74, 6.18, 1.092], [0.0, 6.18, 1.092], [-2.185, 7.725, 1.092], [-6.555, 7.725, 1.092], [2.185, 7.725, 1.092], [-2.185, 9.27, 3.278], [-6.555, 9.27, 3.278], [-2.185, 3.09, 3.278], [-4.37, 4.635, 3.278], [-4.37, 10.816, 3.278], [0.0, 4.635, 3.278], [-4.37, 6.18, 5.463], [-8.74, 6.18, 5.463], [0.0, 6.18, 5.463], [-2.185, 7.725, 5.463], [-6.555, 7.725, 5.463], [2.185, 7.725, 5.463], [-0.015, 4.611, 7.622], [-4.365, 10.807, 7.62], [-4.372, 4.629, 7.644], [-6.552, 9.273, 7.647], [-2.201, 3.076, 7.648], [-2.187, 9.261, 7.666], [0.024, 0.036, 9.751], [-0.033, 6.148, 9.79], [-4.372, 6.171, 9.82], [2.151, 7.668, 9.799], [-6.533, 7.739, 9.837], [-2.186, 7.729, 9.886], [-4.378, 10.892, 11.927], [-0.066, 4.533, 11.902], [-2.233, 2.978, 12.016], [2.198, 3.123, 12.022], [-4.335, 4.684, 12.067], [-2.242, 9.292, 12.102], [-3.356, 6.872, 13.906], [-8.488, 6.27, 14.296], [1.869, 7.508, 14.216], [-6.148, 8.04, 14.389], [-0.47, 5.785, 14.423], [-5.775, 5.3, 15.304], [-0.94, 8.611, 14.683], [-0.158, 2.931, 15.01], [-3.79, 9.659, 15.168], [-2.889, 4.221, 15.427], [2.211, 4.774, 15.48], [-4.613, 7.511, 17.118], [-0.965, 0.784, 17.193], [-1.767, 6.392, 17.216], [0.594, 8.173, 17.348], [1.397, 2.622, 17.554], [-6.997, 5.973, 18.128], [-2.257, 9.235, 17.802], [-4.185, 4.813, 18.384], [0.958, 5.436, 18.318], [-4.972, 10.413, 18.45], [-1.393, 3.597, 18.197], [2.36, 4.766, 21.347], [-2.379, 1.413, 20.28], [-0.815, 8.82, 20.433], [-3.536, 9.728, 21.442], [-0.018, 3.102, 20.818], [-2.768, 4.207, 21.42], [-5.561, 5.41, 21.165], [-8.365, 6.403, 20.758], [-0.429, 5.988, 20.962], [-3.162, 7.02, 20.218], [-5.969, 8.19, 20.259], [-5.066, 10.235, 24.347], [3.283, 6.912, 23.401], [0.493, 8.123, 23.235], [-2.215, 9.069, 24.475], [1.292, 2.446, 23.463], [-1.432, 3.464, 24.423], [-4.259, 4.683, 24.174], [-7.046, 5.744, 23.831], [0.889, 5.282, 24.001], [-1.88, 6.326, 23.575], [-4.613, 7.514, 23.199]]}}], "notes_on_the_results": {"notes": ["in cells 1 and 2 the two interfaces together are rich in the semiconductor's anions, as the search could choose among a face's endings and add atoms; a real contact with fewer to draw on could have another barrier", "in 1 of its 4 cells the two crystals have mixed, so the interface isn't abrupt: the barrier there is that of the mixed layer found, and not of the contact's own crystal and face, and the interface energy includes the heat of that reaction, as far as this thin cell and short search let it go", "the search could add or remove atoms at the chemical potentials given, as if from a reservoir, and the interface energy includes what that gained; had the two crystals been their only source, with pure elements left over, the same cells would give 0.59 J/m², or less if those elements reacted in turn", "in cell 4 the thin contact has sheared, changed its structure or lost its order, as most atoms in its middle have left its crystal's sites, and the interface energy includes what that gained"]}, "run_times": ["structure search with the learned potential PET-MAD, 5 runs (76 to 194 atoms): 334 to 1,075 s each on 16 vCPUs (AMD EPYC, Intel Xeon).", "r²SCAN relaxation in our DFT code, 4 runs (76 to 144 atoms): 67 to 605 s each on 16 vCPUs (AMD EPYC, Intel Xeon).", "r²SCAN single point in our DFT code (76 atoms): 269 s on 16 vCPUs (Intel Xeon).", "r²SCAN single point in our DFT code (124 atoms): 170 s on 16 vCPUs (AMD EPYC).", "r²SCAN single point in our DFT code, 2 runs (143 to 144 atoms): 248 to 255 s each on 60 vCPUs (AMD EPYC)."]}